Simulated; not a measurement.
{"formula": "Sr2MgBiSb", "space_group": "Cmc2_1", "property": "large polarons", "method": {"name": "r²SCAN+rVV10, by Fröhlich's model and Feynman's solution of it, from the band masses, the Born charges and the vibrations at Γ, with the response to a field in r²SCAN", "program": "dft", "known_error": "In our tests on six simple semiconductors and halides, the electrons' coupling lay within 20% of the value that follows from measurements in five (listed by Devreese, arXiv:cond-mat/0004497) and was half of it in CuCl (whose measured phonon we took from memory), and holes, edges of d or f bands and compounds of Pb, Bi or Po weren't tested."}, "notes": ["Spin–orbit coupling is left out. Where an edge is made of the levels of Bi or Sb, other than s levels, it can change that carrier's mass severalfold, and the other values change with the mass.", "Masses are in electron masses, at the polar phonons' energy from each band edge, and α is the Fröhlich coupling. The model leaves out short-range forces, which can trap a carrier whatever its α.", "Here k is in the reciprocal vectors of the cell that is given.", "The remaining notes are on the crystal's structure and ground state.", "Without spin–orbit coupling, the gap in r²SCAN+rVV10 of a compound of Pb, Bi or Po can be far wider than the real one, as it is in PbTe and Bi₂Te₃.", "With spin–orbit coupling a gap in r²SCAN+rVV10 is usually too narrow, so it needn't be nearer the real one than the gap without."], "caution": "Some of these results are doubtful; see the notes after them.", "values": {"electron_frohlich_coupling": 0.731, "electron_polaron_binding_meV": 14, "electron_polaron_mass_m_e": 0.35, "hole_frohlich_coupling": 0.816, "hole_polaron_binding_meV": 16, "hole_polaron_mass_m_e": 0.46, "mean_longitudinal_polar_phonon_meV": 19}, "structure": {"cell": {"a": 4.822, "b": 18.128, "c": 7.845}, "sites": [["Sr", "4a", 0, 0.0262, 0], ["Sr", "4a", 0, 0.1993, 0.3149], ["Mg", "4a", 0, 0.4051, 0.1557], ["Bi", "4a", 0, 0.173, 0.7501], ["Sb", "4a", 0, 0.4371, 0.7875]], "relaxed_in": "r²SCAN+rVV10", "starting_structure": "a calculated one from the Open Quantum Materials Database"}, "ground_state": {"method": "r²SCAN+rVV10", "program": "dft", "energy_above_hull_meV_per_atom": 0, "magnetic_order": "none"}, "notes_on_the_results": {"notes": ["ε∞ is 9.20 and ε₀ is 15.4, and 1/ε∞ − 1/ε₀, as a mean over directions, is 0.0436. The longitudinal polar modes that screen most lie between 13 and 31 meV.", "Electrons, at the zone-boundary point k = (0, 1, 0): the conductivity mass is 0.30, and α uses ⟨√m⟩² = 0.36. Summed over the polar modes, α is 0.73, and with a mean phonon of 19 meV the length √(ħ/2mω) is 23.7 Å. The polaron is bound by 13.7 meV, and its mass is 0.35. With the band's anisotropy, the coupling is taken to add to the polaron's mass as α = 0.89 would in a round band. By direction and band, the masses run from about 0.14 to 0.78 or more, so one mass stands for them only roughly.", "Holes, at Γ: the conductivity mass is 0.36, and α uses ⟨√m⟩² = 0.50. Summed over the polar modes, α is 0.82, and with a mean phonon of 19 meV the length √(ħ/2mω) is 20.0 Å. The polaron is bound by 15.8 meV, and its mass is 0.46. With the band's anisotropy, the coupling is taken to add to the polaron's mass as α = 1.40 would in a round band. By direction and band, the masses run from about 0.10 to 1.6 or more, so one mass stands for them only roughly.", "With so narrow a calculated gap, ε∞ and a light band's mass can be far off, and the polarons' values with them."]}, "run_times": {"this_property": ["r²SCAN+rVV10 finite-difference Γ-point phonons with their ground state (10 atoms, 80 k-points): 2.1 min on 16 vCPUs (Intel Xeon).", "r²SCAN DFPT permittivity and Born charges with their ground state (10 atoms, 80 k-points, 270-point k-mesh for the density and further k-points of its own for the field's response): 85 s on 16 vCPUs (AMD EPYC).", "r²SCAN+rVV10 single point with band energies, 2 runs (10 atoms, 36 k-points, bands at 56 k-points): 15 to 24 s each on 16 vCPUs (Intel Xeon).", "Together these used 66 vCPU-minutes."]}}